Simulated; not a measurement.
{"formula": "Sc2Mo4Zn3C3", "space_group": "C2/c", "property": "electric field gradients and quadrupole couplings", "method": {"name": "r²SCAN", "program": "dft", "known_error": "In our tests on 74 crystals, 83 quadrupole couplings of various elements lay typically 10% from the measured ones, and within 25% four times in five, though small ones can be far off."}, "notes": ["The gradients are for atoms at rest. Vzz is the tensor's principal value of largest size. A coupling is the size of eQVzz/h, for the isotope's tabulated quadrupole moment Q (Stone, IAEA, INDC(NDS)-0833, 2021). A site's number counts its element's sites in the structure's order."], "caution": "Some of these results are doubtful; see the notes after them.", "structure": {"cell": {"a": 9.248, "b": 5.351, "c": 13.907, "beta": 103.86}, "sites": [["Sc", "8f", 0.0418, 0.0804, 0.8919], ["Mo", "8f", 0.1117, 0.4064, 0.0804], ["Mo", "8f", 0.2263, 0.4217, 0.4197], ["Zn", "4e", 0, 0.4289, 0.25], ["Zn", "8f", 0.2446, 0.157, 0.2518], ["C", "4c", 0.25, 0.25, 0], ["C", "8f", 0.0846, 0.2533, 0.5002]], "relaxed_in": "r²SCAN", "starting_structure": "a calculated one from the Open Quantum Materials Database"}, "values": {"sites": {"Sc": {"Vzz_1e21_V_per_m2": 3.74, "asymmetry": 0.34, "Vzz_axis": "at 50° to its shortest bond (to C)", "isotope": "45Sc", "quadrupole_coupling_size_MHz": 19.9, "highest_NQR_line_MHz": 4.21}, "Mo1": {"Vzz_1e21_V_per_m2": -2.29, "asymmetry": 0.81, "isotope": "95Mo", "quadrupole_coupling_size_MHz": 1.22, "highest_NQR_line_MHz": 0.333}, "Mo2": {"Vzz_1e21_V_per_m2": -1.99, "asymmetry": 0.65, "isotope": "95Mo", "quadrupole_coupling_size_MHz": 1.06, "highest_NQR_line_MHz": 0.297}, "Zn1": {"Vzz_1e21_V_per_m2": -6.81, "asymmetry": 0.79, "isotope": "67Zn", "quadrupole_coupling_size_MHz": 20.1, "highest_NQR_line_MHz": 5.5}, "Zn2": {"Vzz_1e21_V_per_m2": -7.3, "asymmetry": 0.74, "isotope": "67Zn", "quadrupole_coupling_size_MHz": 21.5, "highest_NQR_line_MHz": 5.94}, "C1": {"Vzz_1e21_V_per_m2": 1.05, "asymmetry": 0.43}, "C2": {"Vzz_1e21_V_per_m2": -0.84, "asymmetry": 0.5}}}, "ground_state": {"method": "r²SCAN", "program": "dft", "energy_above_hull_meV_per_atom": 0, "magnetic_order": "none"}, "notes_on_the_results": {"notes": ["At Mo1, Mo2, Zn1, Zn2, C1 and C2, a coarser mesh of k-points may change the gradient by up to a quarter, or by 0.04 × 10²¹ V/m² where it is small.", "Where the asymmetry is near 1, Vzz's sign and axis say little."]}, "run_times": {"this_property": ["r²SCAN single point with electric field gradients, 2 runs (24 atoms): 22 s (300 k-points) and 67 s (576 k-points) on 16 vCPUs (AMD EPYC)."]}}